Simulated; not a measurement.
{"material": "K on diamond(111)", "family": "contacts to diamond", "design": {"semiconductor": "diamond", "face": "(111)", "contact": "K", "termination": null}, "name": "K on diamond(111)", "semiconductor": "diamond", "semiconductor_face": "(111)", "contact": "K", "contact_structure": "bcc", "contact_space_group": "Im-3m", "spin": "none, so any magnetic order is left out", "terminating_element": null, "segregated_element": null, "method": "Periodic cells of alternating semiconductor and contact, each with two interfaces and its own orientation of the contact, which takes the strain. The learned potential PET-MAD chose each cell's endings and arrangement. Our DFT code then relaxed all but the semiconductor's middle in r²SCAN (PAW, 480 eV). A barrier joins r²SCAN's Fermi level to the bulk's HSE06 band edges through the electrostatic potential in that middle, with spin–orbit coupling in the valence edge. It and the interface energy are means of the cell's two interfaces. The interface energy is against the bulk semiconductor and the strained contact, whose strain energy is the learned potential's, at the chemical potentials given, which are in the middle of any range that is left free, and against the pure element for any added atoms. That with no reservoir has each cell at the potentials that favour it least, of those that the two crystals allow. A relaxation has settled once its forces are under 0.12 eV/Å and the next step promises under 0.03 eV, or once they are under 0.35 eV/Å and two steps have gained under 0.03 eV.", "check_against_measurements": {"summary": "This method failed its comparison with measurements on such contacts. Against published hole barriers of 38 contacts on bare or terminated diamond, it was 0.62 eV off (root mean square), and 0.31 eV too high on average. The difference between two contacts or terminations was 0.66 eV off, which ties with the 0.67 eV of predicting none. Compounds and interface energies are unchecked. That comparison came before terminated faces were made to keep their order, and a rerun of most of those cases was no better. The calculated gap is 5.30 eV, against a measured 5.47 (as quoted by Baumann and Nemanich, Journal of Applied Physics 83, 2072, 1998). So these values are this method's, and aren't known to be a real contact's.", "properties": {}}, "notes": ["every interface is clean and at 0 K; the search lets the outer 3 to 4 Å of each crystal mix, which for a reactive metal can take up most or all of the contact, as that may be only 11 Å thick", "the search is short and can miss the lowest arrangement, and the barriers have no image lowering or band bending", "the k-mesh is shifted to leave out the zone's centre, so states at a band's very edge aren't sampled; a negative barrier means that the Fermi level lies in the band, and its size is rough", "VASP supplied the band edges' small steps from the k-mesh to the true extrema, and the spin–orbit shift"], "electron_barrier_eV": 3.28, "hole_barrier_eV": 2.02, "hse06_band_gap_eV": 5.3, "interface_energy_J_per_m2": 4.0, "interface_energy_with_no_reservoir_J_per_m2": 4.0, "values_are": "means over the cells", "cells_without_a_result": 0, "barrier_standard_error_eV": 0.12, "barrier_standard_error_is": "from the difference between a cell's two interfaces", "chemical_potentials_against_the_elements_eV": {"C": 0.0, "K": 0.0}, "cells": [{"contact_face": "(310)", "contact_strains_percent": [3.3, -5.7], "area_angstrom2": 43.9, "formula": "C144K11", "electron_barrier_eV": 3.37, "hole_barrier_eV": 1.93, "interface_energy_J_per_m2": 3.9, "rough_electron_barriers_at_the_semiconductors_upper_and_lower_faces_from_the_field_in_its_middle_eV": [3.13, 3.6], "k_mesh": [6, 4, 1], "largest_force_eV_per_angstrom": 0.111, "relaxation_settled": true, "thickest_mixed_layer_angstrom": 0.0, "contact_atoms": 11, "contact_atoms_over_3.6_angstrom_from_the_semiconductors": 5, "structure_from_the_learned_potential": {"lattice_angstrom": [[-5.035, 0.0, 0.0], [2.518, -8.722, 0.0], [1.982, 0.008, 35.782]], "species": ["K", "K", "K", "K", "C", "C", "C", "C", "C", "C", "C", "C", "C", "C", "C", "C", "C", "C", "C", "C", "C", "C", "C", "C", "C", "C", "C", "C", "C", "C", "C", "C", "C", "C", "C", "C", "C", "C", "C", "C", "C", "C", "C", "C", "C", "C", "C", "C", "C", "C", "C", "C", "C", "C", "C", "C", "C", "C", "C", "C", "C", "C", "C", "C", "C", "C", "C", "C", "C", "C", "C", "C", "C", "C", "C", "C", "C", "C", "C", "C", "C", "C", "C", "C", "C", "C", "C", "C", "C", "C", "C", "C", "C", "C", "C", "C", "C", "C", "C", "C", "C", "C", "C", "C", "C", "C", "C", "C", "C", "C", "C", "C", "C", "C", "C", "C", "C", "C", "C", "C", "C", "C", "C", "C", "C", "C", "C", "C", "C", "C", "C", "C", "C", "C", "C", "C", "C", "C", "C", "C", "C", "C", "C", "C", "C", "C", "C", "C", "K", "K", "K", "K", "K", "K", "K"], "cartesian_positions_angstrom": [[-0.889, -8.085, -14.52], [-3.252, -2.573, -11.051], [-0.388, -5.406, -10.912], [1.895, -8.369, -10.831], [-3.165, -0.371, -8.714], [-0.662, -7.647, -8.706], [-1.926, -6.926, -8.697], [-1.896, -1.086, -8.698], [-1.871, -2.518, -8.653], [-1.964, -5.494, -8.628], [-3.158, -4.718, -8.579], [-0.679, -3.294, -8.579], [-3.077, -3.256, -8.102], [-0.771, -4.748, -8.062], [0.518, -6.958, -7.959], [-4.338, -1.062, -7.948], [0.532, -2.628, -7.948], [1.947, -7.592, -7.936], [-0.729, -0.422, -7.943], [0.675, -5.398, -7.934], [-1.229, -5.013, -6.449], [0.035, -7.242, -6.444], [-1.204, -0.703, -6.439], [-2.573, -2.954, -6.432], [-2.587, -7.3, -6.404], [-3.829, -0.76, -6.405], [0.086, -2.88, -6.4], [1.17, -5.144, -6.381], [-1.265, -6.524, -6.024], [-2.516, -0.0, -6.014], [-1.245, -2.191, -6.012], [-2.539, -4.382, -5.958], [0.004, -4.339, -5.864], [-3.755, -2.179, -5.841], [0.002, -0.002, -5.83], [1.24, -6.553, -5.826], [-1.263, -6.536, -4.402], [-2.52, -0.001, -4.398], [-1.258, -2.184, -4.398], [-2.524, -4.376, -4.379], [-0.002, -4.346, -4.346], [-3.762, -2.181, -4.336], [-5.033, -0.001, -4.334], [1.252, -6.546, -4.33], [0.002, -1.459, -3.848], [1.254, -8.0, -3.844], [-0.008, -5.811, -3.852], [-2.51, -1.45, -3.863], [-1.254, -7.99, -3.866], [-2.517, -5.818, -3.856], [-3.772, -3.636, -3.842], [-1.265, -3.633, -3.863], [0.0, -1.454, -2.313], [1.259, -7.995, -2.313], [0.0, -5.814, -2.313], [-2.518, -1.454, -2.313], [-1.259, -7.995, -2.313], [-2.518, -5.814, -2.313], [-3.777, -3.634, -2.313], [-1.259, -3.634, -2.313], [-3.777, -0.727, -1.799], [-2.518, -7.268, -1.799], [1.259, -5.088, -1.799], [-1.259, -0.727, -1.799], [0.0, -7.268, -1.799], [-1.259, -5.088, -1.799], [-2.518, -2.907, -1.799], [0.0, -2.907, -1.799], [-3.777, -0.727, -0.257], [-2.518, -7.268, -0.257], [1.259, -5.088, -0.257], [-1.259, -0.727, -0.257], [0.0, -7.268, -0.257], [-1.259, -5.088, -0.257], [-2.518, -2.907, -0.257], [0.0, -2.907, -0.257], [-2.518, 0.0, 0.257], [-1.259, -6.541, 0.257], [-2.518, -4.361, 0.257], [0.0, 0.0, 0.257], [1.259, -6.541, 0.257], [0.0, -4.361, 0.257], [-1.259, -2.18, 0.257], [-3.777, -2.18, 0.257], [-2.518, 0.0, 1.799], [-1.259, -6.541, 1.799], [-2.518, -4.361, 1.799], [0.0, 0.0, 1.799], [1.259, -6.541, 1.799], [0.0, -4.361, 1.799], [-1.259, -2.18, 1.799], [-3.777, -2.18, 1.799], [1.259, -7.995, 2.313], [0.0, -5.814, 2.313], [-1.259, -3.634, 2.313], [-1.259, -7.995, 2.313], [-2.518, -5.814, 2.313], [-3.777, -3.634, 2.313], [0.0, -1.454, 2.313], [-2.518, -1.454, 2.313], [1.258, -7.994, 3.861], [-0.001, -5.814, 3.887], [-1.261, -3.638, 3.885], [-1.26, -7.994, 3.862], [-2.519, -5.814, 3.887], [-3.778, -3.637, 3.886], [-0.001, -1.456, 3.844], [-2.519, -1.456, 3.844], [1.258, -5.085, 4.296], [-1.26, -5.085, 4.297], [-1.26, -0.727, 4.338], [-3.778, -0.727, 4.34], [-2.519, -7.28, 4.375], [-0.001, -7.28, 4.375], [-2.518, -2.901, 4.392], [-0.002, -2.901, 4.391], [-1.261, -0.73, 5.841], [-3.779, -0.731, 5.844], [-0.0, -2.906, 6.011], [-2.519, -2.905, 6.012], [-2.519, -7.266, 6.052], [-0.001, -7.265, 6.051], [-1.26, -5.093, 6.187], [1.258, -5.093, 6.19], [-1.26, -6.541, 6.378], [1.258, -6.542, 6.381], [-0.0, -4.364, 6.385], [-2.518, -4.364, 6.385], [-2.519, -0.071, 6.419], [-0.002, -0.071, 6.421], [-1.26, -2.122, 6.449], [-3.778, -2.122, 6.454], [-1.259, -1.595, 7.97], [-2.521, -0.636, 7.971], [-3.777, -1.591, 7.979], [0.001, -0.638, 7.974], [-1.26, -2.926, 8.802], [-3.778, -2.904, 8.834], [-0.004, -8.038, 8.822], [-2.52, -8.044, 8.831], [-0.001, -3.631, 8.92], [-2.52, -3.627, 8.932], [-1.261, -7.321, 8.919], [1.257, -7.326, 8.934], [-1.261, -5.84, 9.124], [-0.001, -5.116, 9.129], [1.257, -5.839, 9.141], [-2.52, -5.115, 9.139], [-1.461, -1.076, 10.912], [1.108, -3.975, 11.645], [-1.486, -7.002, 11.878], [-1.441, -2.774, 15.133], [1.035, -6.55, 15.989], [-4.001, -1.055, 18.219], [-1.584, -4.353, 20.317]]}, "structure_relaxed_in_r2scan": {"lattice_angstrom": [[-5.035, 0.0, 0.0], [2.518, -8.722, 0.0], [1.779, 0.298, 35.541]], "species": ["K", "K", "K", "K", "C", "C", "C", "C", "C", "C", "C", "C", "C", "C", "C", "C", "C", "C", "C", "C", "C", "C", "C", "C", "C", "C", "C", "C", "C", "C", "C", "C", "C", "C", "C", "C", "C", "C", "C", "C", "C", "C", "C", "C", "C", "C", "C", "C", "C", "C", "C", "C", "C", "C", "C", "C", "C", "C", "C", "C", "C", "C", "C", "C", "C", "C", "C", "C", "C", "C", "C", "C", "C", "C", "C", "C", "C", "C", "C", "C", "C", "C", "C", "C", "C", "C", "C", "C", "C", "C", "C", "C", "C", "C", "C", "C", "C", "C", "C", "C", "C", "C", "C", "C", "C", "C", "C", "C", "C", "C", "C", "C", "C", "C", "C", "C", "C", "C", "C", "C", "C", "C", "C", "C", "C", "C", "C", "C", "C", "C", "C", "C", "C", "C", "C", "C", "C", "C", "C", "C", "C", "C", "C", "C", "C", "C", "C", "C", "K", "K", "K", "K", "K", "K", "K"], "cartesian_positions_angstrom": [[-0.719, -8.184, -14.602], [-3.337, -2.581, -10.96], [-0.436, -5.39, -10.929], [1.871, -8.365, -10.806], [-3.16, -0.36, -8.718], [-0.672, -7.659, -8.722], [-1.939, -6.921, -8.711], [-1.889, -1.094, -8.721], [-1.854, -2.504, -8.647], [-1.975, -5.506, -8.639], [-3.158, -4.71, -8.598], [-0.668, -3.302, -8.615], [-3.06, -3.246, -8.078], [-0.78, -4.758, -8.061], [0.512, -6.964, -7.952], [-4.337, -1.057, -7.936], [0.528, -2.627, -7.937], [1.946, -7.595, -7.924], [-0.735, -0.426, -7.932], [0.679, -5.403, -7.929], [-1.228, -5.01, -6.47], [0.036, -7.24, -6.45], [-1.201, -0.698, -6.442], [-2.574, -2.958, -6.454], [-2.591, -7.302, -6.406], [-3.83, -0.762, -6.41], [0.088, -2.875, -6.406], [1.168, -5.144, -6.392], [-1.265, -6.524, -6.027], [-2.516, 0.001, -6.013], [-1.242, -2.186, -6.014], [-2.541, -4.382, -5.964], [0.003, -4.335, -5.871], [-3.755, -2.179, -5.841], [0.002, -0.0, -5.826], [1.238, -6.551, -5.826], [-1.264, -6.535, -4.405], [-2.519, -0.0, -4.4], [-1.259, -2.183, -4.402], [-2.524, -4.374, -4.385], [-0.004, -4.347, -4.352], [-3.76, -2.181, -4.338], [-5.032, 0.0, -4.334], [1.253, -6.543, -4.333], [0.002, -1.458, -3.849], [1.254, -7.998, -3.845], [-0.008, -5.81, -3.854], [-2.509, -1.45, -3.864], [-1.254, -7.99, -3.866], [-2.517, -5.816, -3.858], [-3.772, -3.636, -3.845], [-1.265, -3.632, -3.865], [0.0, -1.454, -2.313], [1.259, -7.995, -2.313], [0.0, -5.814, -2.313], [-2.518, -1.454, -2.313], [-1.259, -7.995, -2.313], [-2.518, -5.814, -2.313], [-3.777, -3.634, -2.313], [-1.259, -3.634, -2.313], [-3.777, -0.727, -1.799], [-2.518, -7.268, -1.799], [1.259, -5.088, -1.799], [-1.259, -0.727, -1.799], [0.0, -7.268, -1.799], [-1.259, -5.088, -1.799], [-2.518, -2.907, -1.799], [0.0, -2.907, -1.799], [-3.777, -0.727, -0.257], [-2.518, -7.268, -0.257], [1.259, -5.088, -0.257], [-1.259, -0.727, -0.257], [0.0, -7.268, -0.257], [-1.259, -5.088, -0.257], [-2.518, -2.907, -0.257], [0.0, -2.907, -0.257], [-2.518, 0.0, 0.257], [-1.259, -6.541, 0.257], [-2.518, -4.361, 0.257], [0.0, 0.0, 0.257], [1.259, -6.541, 0.257], [0.0, -4.361, 0.257], [-1.259, -2.18, 0.257], [-3.777, -2.18, 0.257], [-2.518, 0.0, 1.799], [-1.259, -6.541, 1.799], [-2.518, -4.361, 1.799], [0.0, 0.0, 1.799], [1.259, -6.541, 1.799], [0.0, -4.361, 1.799], [-1.259, -2.18, 1.799], [-3.777, -2.18, 1.799], [1.259, -7.995, 2.313], [0.0, -5.814, 2.313], [-1.259, -3.634, 2.313], [-1.259, -7.995, 2.313], [-2.518, -5.814, 2.313], [-3.777, -3.634, 2.313], [0.0, -1.454, 2.313], [-2.518, -1.454, 2.313], [1.259, -7.991, 3.846], [-0.0, -5.819, 3.892], [-1.259, -3.625, 3.886], [-1.259, -7.991, 3.846], [-2.518, -5.819, 3.892], [-3.777, -3.625, 3.886], [-0.0, -1.45, 3.834], [-2.518, -1.45, 3.834], [1.258, -5.091, 4.372], [-1.259, -5.09, 4.373], [-1.259, -0.722, 4.324], [-3.777, -0.722, 4.324], [-2.517, -7.281, 4.366], [-0.001, -7.281, 4.366], [-2.518, -2.887, 4.383], [0.0, -2.887, 4.383], [-1.259, -0.719, 5.82], [-3.777, -0.719, 5.82], [0.001, -2.881, 5.99], [-2.519, -2.881, 5.99], [-2.518, -7.268, 5.994], [-0.0, -7.268, 5.995], [-1.259, -5.075, 6.094], [1.259, -5.076, 6.09], [-1.259, -6.55, 6.368], [1.259, -6.549, 6.36], [0.001, -4.33, 6.359], [-2.519, -4.33, 6.358], [-2.518, -0.062, 6.395], [-0.001, -0.062, 6.395], [-1.259, -2.104, 6.432], [-3.777, -2.103, 6.436], [-1.259, -1.568, 7.938], [-2.52, -0.61, 7.926], [-3.777, -1.562, 7.947], [0.001, -0.611, 7.928], [-1.258, -2.887, 8.784], [-3.776, -2.866, 8.809], [-0.002, -8.002, 8.768], [-2.519, -8.009, 8.778], [0.0, -3.59, 8.889], [-2.518, -3.588, 8.898], [-1.26, -7.281, 8.824], [1.258, -7.285, 8.845], [-1.259, -5.796, 9.043], [-0.0, -5.078, 9.062], [1.258, -5.799, 9.06], [-2.519, -5.078, 9.07], [-1.422, -0.99, 10.832], [1.124, -3.985, 11.635], [-1.462, -7.021, 11.773], [-1.448, -2.483, 14.996], [1.052, -6.396, 16.025], [-3.947, -1.157, 18.163], [-1.413, -4.305, 20.226]]}}, {"contact_face": "(310)", "contact_strains_percent": [3.3, -5.7], "area_angstrom2": 43.9, "formula": "C144K10", "electron_barrier_eV": 3.19, "hole_barrier_eV": 2.1, "interface_energy_J_per_m2": 4.09, "k_mesh": [6, 4, 1], "largest_force_eV_per_angstrom": 0.097, "relaxation_settled": true, "thickest_mixed_layer_angstrom": 0.0, "contact_atoms": 10, "contact_atoms_over_3.6_angstrom_from_the_semiconductors": 4, "structure_from_the_learned_potential": {"lattice_angstrom": [[-5.035, 0.0, 0.0], [2.518, -8.722, 0.0], [2.31, -3.136, 34.7]], "species": ["K", "K", "K", "C", "C", "C", "C", "C", "C", "C", "C", "C", "C", "C", "C", "C", "C", "C", "C", "C", "C", "C", "C", "C", "C", "C", "C", "C", "C", "C", "C", "C", "C", "C", "C", "C", "C", "C", "C", "C", "C", "C", "C", "C", "C", "C", "C", "C", "C", "C", "C", "C", "C", "C", "C", "C", "C", "C", "C", "C", "C", "C", "C", "C", "C", "C", "C", "C", "C", "C", "C", "C", "C", "C", "C", "C", "C", "C", "C", "C", "C", "C", "C", "C", "C", "C", "C", "C", "C", "C", "C", "C", "C", "C", "C", "C", "C", "C", "C", "C", "C", "C", "C", "C", "C", "C", "C", "C", "C", "C", "C", "C", "C", "C", "C", "C", "C", "C", "C", "C", "C", "C", "C", "C", "C", "C", "C", "C", "C", "C", "C", "C", "C", "C", "C", "C", "C", "C", "C", "C", "C", "C", "C", "C", "C", "C", "C", "K", "K", "K", "K", "K", "K", "K"], "cartesian_positions_angstrom": [[0.514, -5.505, -11.738], [-1.72, -2.426, -11.68], [-1.864, -8.313, -10.887], [-1.254, -4.333, -9.138], [0.005, -3.612, -9.138], [-3.771, -4.334, -9.119], [-2.513, -3.612, -9.117], [0.009, -2.124, -8.933], [-1.255, -5.823, -8.934], [1.263, -5.818, -8.914], [-2.509, -2.129, -8.908], [-1.248, -1.402, -8.832], [0.002, -6.544, -8.835], [-3.765, -1.415, -8.813], [-2.517, -6.527, -8.807], [-1.254, -0.091, -7.976], [0.005, -7.861, -7.978], [-2.516, -7.857, -7.97], [-3.771, -0.094, -7.967], [0.002, -7.329, -6.454], [-2.515, -7.328, -6.45], [-1.257, -0.658, -6.419], [-3.775, -0.659, -6.416], [-1.255, -5.086, -6.388], [1.262, -5.087, -6.385], [0.002, -2.909, -6.379], [-2.516, -2.911, -6.377], [0.003, -4.358, -6.186], [-2.514, -4.359, -6.181], [-3.775, -2.186, -6.052], [-1.258, -2.186, -6.056], [1.261, -6.547, -6.013], [-1.255, -6.546, -6.014], [0.002, -8.72, -5.839], [-5.034, 0.002, -5.84], [1.258, -6.547, -4.39], [-1.26, -6.547, -4.391], [-3.777, -2.169, -4.37], [-1.258, -2.167, -4.372], [0.0, -8.722, -4.336], [-5.037, 0.0, -4.336], [-2.518, -4.363, -4.301], [-0.001, -4.362, -4.298], [0.0, -1.454, -3.859], [1.258, -7.992, -3.842], [-0.001, -5.812, -3.886], [-2.517, -1.455, -3.86], [-1.258, -7.993, -3.843], [-2.519, -5.812, -3.886], [-3.778, -3.638, -3.886], [-1.26, -3.635, -3.888], [0.0, -1.454, -2.313], [1.259, -7.995, -2.313], [0.0, -5.814, -2.313], [-2.518, -1.454, -2.313], [-1.259, -7.995, -2.313], [-2.518, -5.814, -2.313], [-3.777, -3.634, -2.313], [-1.259, -3.634, -2.313], [-3.777, -0.727, -1.799], [-2.518, -7.268, -1.799], [1.259, -5.088, -1.799], [-1.259, -0.727, -1.799], [0.0, -7.268, -1.799], [-1.259, -5.088, -1.799], [-2.518, -2.907, -1.799], [0.0, -2.907, -1.799], [-3.777, -0.727, -0.257], [-2.518, -7.268, -0.257], [1.259, -5.088, -0.257], [-1.259, -0.727, -0.257], [0.0, -7.268, -0.257], [-1.259, -5.088, -0.257], [-2.518, -2.907, -0.257], [0.0, -2.907, -0.257], [-2.518, 0.0, 0.257], [-1.259, -6.541, 0.257], [-2.518, -4.361, 0.257], [0.0, 0.0, 0.257], [1.259, -6.541, 0.257], [0.0, -4.361, 0.257], [-1.259, -2.18, 0.257], [-3.777, -2.18, 0.257], [-2.518, 0.0, 1.799], [-1.259, -6.541, 1.799], [-2.518, -4.361, 1.799], [0.0, 0.0, 1.799], [1.259, -6.541, 1.799], [0.0, -4.361, 1.799], [-1.259, -2.18, 1.799], [-3.777, -2.18, 1.799], [1.259, -7.995, 2.313], [0.0, -5.814, 2.313], [-1.259, -3.634, 2.313], [-1.259, -7.995, 2.313], [-2.518, -5.814, 2.313], [-3.777, -3.634, 2.313], [0.0, -1.454, 2.313], [-2.518, -1.454, 2.313], [1.256, -7.996, 3.885], [-0.002, -5.815, 3.844], [-1.259, -3.628, 3.86], [-1.261, -7.996, 3.885], [-2.519, -5.815, 3.843], [-3.778, -3.632, 3.86], [-0.002, -1.449, 3.887], [-2.52, -1.451, 3.888], [-3.778, -0.722, 4.294], [-1.261, -0.722, 4.295], [1.258, -5.086, 4.339], [-1.261, -5.084, 4.338], [-2.52, -2.919, 4.376], [0.0, -2.916, 4.376], [-2.52, -7.261, 4.392], [-0.002, -7.261, 4.392], [1.257, -5.086, 5.843], [-1.262, -5.088, 5.843], [-2.518, -7.263, 6.013], [-0.001, -7.264, 6.013], [-0.0, -2.9, 6.051], [-2.519, -2.9, 6.054], [-1.259, -0.729, 6.186], [-3.777, -0.73, 6.189], [-1.26, -2.177, 6.38], [-3.777, -2.178, 6.382], [0.0, 0.001, 6.385], [-2.518, -0.0, 6.386], [-0.003, -4.427, 6.42], [-2.519, -4.427, 6.423], [1.257, -6.479, 6.45], [-1.259, -6.48, 6.453], [-0.002, -4.992, 7.968], [1.259, -5.95, 7.972], [-2.519, -4.995, 7.976], [-1.259, -5.948, 7.977], [1.257, -7.276, 8.814], [-0.006, -3.671, 8.814], [-1.261, -7.263, 8.832], [-2.524, -3.681, 8.832], [-2.521, -7.99, 8.91], [-1.262, -2.956, 8.911], [-3.781, -2.961, 8.933], [-0.004, -7.983, 8.94], [-0.004, -0.752, 9.117], [-1.262, -1.475, 9.117], [-3.78, -1.474, 9.138], [-2.522, -0.752, 9.138], [0.685, -5.453, 10.95], [-1.941, -2.622, 11.747], [-1.669, -8.305, 11.658], [-2.017, -5.657, 15.22], [0.561, -1.623, 15.749], [0.406, -7.638, 18.939], [-1.784, -3.463, 19.498]]}, "structure_relaxed_in_r2scan": {"lattice_angstrom": [[-5.035, 0.0, 0.0], [2.518, -8.722, 0.0], [2.428, -3.179, 34.555]], "species": ["K", "K", "K", "C", "C", "C", "C", "C", "C", "C", "C", "C", "C", "C", "C", "C", "C", "C", "C", "C", "C", "C", "C", "C", "C", "C", "C", "C", "C", "C", "C", "C", "C", "C", "C", "C", "C", "C", "C", "C", "C", "C", "C", "C", "C", "C", "C", "C", "C", "C", "C", "C", "C", "C", "C", "C", "C", "C", "C", "C", "C", "C", "C", "C", "C", "C", "C", "C", "C", "C", "C", "C", "C", "C", "C", "C", "C", "C", "C", "C", "C", "C", "C", "C", "C", "C", "C", "C", "C", "C", "C", "C", "C", "C", "C", "C", "C", "C", "C", "C", "C", "C", "C", "C", "C", "C", "C", "C", "C", "C", "C", "C", "C", "C", "C", "C", "C", "C", "C", "C", "C", "C", "C", "C", "C", "C", "C", "C", "C", "C", "C", "C", "C", "C", "C", "C", "C", "C", "C", "C", "C", "C", "C", "C", "C", "C", "C", "K", "K", "K", "K", "K", "K", "K"], "cartesian_positions_angstrom": [[0.592, -5.587, -11.775], [-1.737, -2.488, -11.64], [-1.848, -8.396, -10.825], [-1.258, -4.392, -9.065], [-0.001, -3.67, -9.06], [-3.777, -4.39, -9.052], [-2.518, -3.673, -9.036], [0.001, -2.183, -8.834], [-1.259, -5.882, -8.909], [1.258, -5.878, -8.891], [-2.516, -2.189, -8.81], [-1.256, -1.454, -8.773], [-0.002, -6.603, -8.822], [-3.773, -1.473, -8.748], [-2.521, -6.584, -8.796], [-1.258, -0.132, -7.928], [0.002, -7.901, -7.949], [-2.52, -7.897, -7.941], [-3.774, -0.134, -7.922], [-0.0, -7.35, -6.44], [-2.517, -7.348, -6.436], [-1.259, -0.666, -6.391], [-3.777, -0.666, -6.39], [-1.258, -5.12, -6.364], [1.258, -5.12, -6.366], [0.0, -2.9, -6.355], [-2.517, -2.899, -6.362], [0.0, -4.373, -6.088], [-2.517, -4.373, -6.092], [-3.776, -2.18, -5.99], [-1.258, -2.18, -5.987], [1.258, -6.571, -5.992], [-1.258, -6.57, -5.992], [0.0, -8.73, -5.818], [-5.036, -0.008, -5.818], [1.258, -6.56, -4.385], [-1.259, -6.56, -4.384], [-3.777, -2.168, -4.367], [-1.259, -2.165, -4.367], [-0.0, -8.726, -4.324], [-5.036, -0.004, -4.324], [-2.518, -4.356, -4.375], [-0.001, -4.355, -4.374], [-0.0, -1.457, -3.844], [1.258, -7.997, -3.834], [-0.0, -5.82, -3.887], [-2.518, -1.457, -3.844], [-1.259, -7.997, -3.834], [-2.519, -5.82, -3.887], [-3.777, -3.629, -3.891], [-1.259, -3.627, -3.891], [0.0, -1.454, -2.313], [1.259, -7.995, -2.313], [0.0, -5.814, -2.313], [-2.518, -1.454, -2.313], [-1.259, -7.995, -2.313], [-2.518, -5.814, -2.313], [-3.777, -3.634, -2.313], [-1.259, -3.634, -2.313], [-3.777, -0.727, -1.799], [-2.518, -7.268, -1.799], [1.259, -5.088, -1.799], [-1.259, -0.727, -1.799], [0.0, -7.268, -1.799], [-1.259, -5.088, -1.799], [-2.518, -2.907, -1.799], [0.0, -2.907, -1.799], [-3.777, -0.727, -0.257], [-2.518, -7.268, -0.257], [1.259, -5.088, -0.257], [-1.259, -0.727, -0.257], [0.0, -7.268, -0.257], [-1.259, -5.088, -0.257], [-2.518, -2.907, -0.257], [0.0, -2.907, -0.257], [-2.518, 0.0, 0.257], [-1.259, -6.541, 0.257], [-2.518, -4.361, 0.257], [0.0, 0.0, 0.257], [1.259, -6.541, 0.257], [0.0, -4.361, 0.257], [-1.259, -2.18, 0.257], [-3.777, -2.18, 0.257], [-2.518, 0.0, 1.799], [-1.259, -6.541, 1.799], [-2.518, -4.361, 1.799], [0.0, 0.0, 1.799], [1.259, -6.541, 1.799], [0.0, -4.361, 1.799], [-1.259, -2.18, 1.799], [-3.777, -2.18, 1.799], [1.259, -7.995, 2.313], [0.0, -5.814, 2.313], [-1.259, -3.634, 2.313], [-1.259, -7.995, 2.313], [-2.518, -5.814, 2.313], [-3.777, -3.634, 2.313], [0.0, -1.454, 2.313], [-2.518, -1.454, 2.313], [1.26, -7.989, 3.887], [0.001, -5.812, 3.834], [-1.258, -3.632, 3.844], [-1.258, -7.99, 3.887], [-2.517, -5.812, 3.834], [-3.776, -3.631, 3.845], [0.0, -1.46, 3.891], [-2.517, -1.461, 3.891], [-3.776, -0.734, 4.373], [-1.258, -0.732, 4.374], [1.259, -5.084, 4.325], [-1.258, -5.084, 4.324], [-2.517, -2.923, 4.367], [-0.0, -2.921, 4.367], [-2.516, -7.249, 4.384], [0.0, -7.25, 4.383], [1.26, -5.081, 5.819], [-1.258, -5.08, 5.82], [-2.516, -7.24, 5.991], [0.0, -7.24, 5.99], [0.0, -2.908, 5.991], [-2.517, -2.909, 5.989], [-1.259, -0.715, 6.092], [-3.776, -0.716, 6.089], [-1.259, -2.19, 6.364], [-3.776, -2.188, 6.356], [0.001, 0.031, 6.366], [-2.518, 0.031, 6.362], [0.002, -4.423, 6.391], [-2.517, -4.423, 6.393], [1.259, -6.463, 6.436], [-1.258, -6.462, 6.438], [-0.001, -4.955, 7.924], [1.262, -5.913, 7.94], [-2.516, -4.958, 7.93], [-1.259, -5.909, 7.946], [1.263, -7.226, 8.793], [-0.001, -3.619, 8.753], [-1.255, -7.209, 8.814], [-2.518, -3.635, 8.775], [-2.516, -7.933, 8.883], [-1.258, -2.902, 8.811], [-3.775, -2.908, 8.838], [0.002, -7.929, 8.904], [0.002, -0.7, 9.047], [-1.257, -1.417, 9.034], [-3.774, -1.421, 9.057], [-2.517, -0.698, 9.064], [0.704, -5.384, 10.872], [-1.901, -2.596, 11.664], [-1.663, -8.282, 11.66], [-2.157, -5.686, 15.237], [0.484, -1.671, 15.683], [0.444, -7.599, 18.877], [-1.947, -3.49, 19.445]]}}], "run_times": ["structure search with the learned potential PET-MAD, 5 runs (113 to 194 atoms): 801 to 1,934 s each on 16 vCPUs (AMD EPYC).", "r²SCAN relaxation in our DFT code, 2 runs (154 to 155 atoms): 288 to 316 s each on 16 vCPUs (AMD EPYC).", "r²SCAN single point in our DFT code (155 atoms): 237 s on 16 vCPUs (AMD EPYC).", "r²SCAN single point in our DFT code (154 atoms): 93 s on 16 vCPUs (AMD EPYC)."]}